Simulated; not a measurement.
{"layers_of": "I", "formula": "I", "series": "Only the coverage changes.", "face": "Pt(111)", "about": "Part of a network of reactions for the thermal atomic layer deposition of Pt on itself. The slab was cut from the crystal at rev-vdW-DF2's lattice (a = 3.954 Å), and is 6.8 Å thick, with its lowest 50% of atoms held. In rev-vdW-DF2's tests of this slab with Cl, CO and an adatom, a finer k-mesh than the energies' moved an energy of adsorption by up to 0.02 eV (1.5%), a wider cell (where the site was the same) by 0.03 eV (1.7%), and more held layers by 0.04 eV (2.7%), where the percentages are of those energies' mean size.", "method": "Plane-wave PAW DFT in our DFT code. rev-vdW-DF2 made the structures and vibrations, from starts that learned potentials proposed, and r²SCAN+rVV10, optB88-vdW and RPBE are single points on those structures. optB88-vdW is close kin to rev-vdW-DF2, so their agreement shows little. RPBE has no dispersion, so it binds large fragments too weakly, to the slab and to each other. A star marks what is adsorbed. Energies are electronic, with no zero-point energy unless they say so. PET-MAD ran with D3 dispersion. The slab is Pt76, with its lowest 38 atoms held, in a cell of 1.29 nm² by 22.5 Å, with a dipole correction. Its k-mesh is 2×2 shifted for structures and 3×3 shifted for energies, which are extrapolated from a Gaussian smearing of 0.2 eV. Each energy had a search for lower electronic states. rev-vdW-DF2's also tested for a magnet, and the other methods have spin only where it found one. Each layer is the lowest that was found with every copy whole and touching the slab, and with no atom of the slab over about 1.8 Å from its site. It has to repeat with the cell, so an order that doesn't fit is missed. Copies may not come within bonding distance, of about 1.25 single bonds, except by metal, Si or B atoms, or as bare P. Nothing here tests a layer against breaking up, or against a compound of the film.", "known_errors": ["Against 9 binding energies of H, O and small molecules on Ru, Rh and Ir, derived from measurements, the mean absolute error was 0.33 eV (29% of the mean size) in rev-vdW-DF2, 0.49 (43%) in r²SCAN+rVV10, 0.33 (29%) in optB88-vdW and 0.29 (25%) in RPBE. In rev-vdW-DF2, all of them were too strong. RPBE's error is mostly that of NH₃ and two alkanes, which it binds too weakly or not at all. In rev-vdW-DF2, 7 differences between them of over 0.2 eV (0.61 on average) were 25% off, and 100% had the right sign. So rev-vdW-DF2 missed our pass mark (0.2 eV and 25%, with differences under 50% off and 85% right in sign). Trends between faces are barely tested. No measured case had a halogen, a precursor or a large ligand, or was on Mo or a compound.", "Against the 7 densest layers seen in vacuum on Ru and Rh, the mean absolute error was 0.10 of a layer (17% of the mean size) in rev-vdW-DF2, 0.14 (23%) in r²SCAN+rVV10, 0.10 (17%) in optB88-vdW and 0.08 (14%) in RPBE. Ours end where one more molecule binds by under 30 kT, partly at assumed temperatures, and Cl's and Br's were 56% and 31% too dense in rev-vdW-DF2, though slow sticking may limit the measured ones. Against 2 measured falls of binding with coverage on Ru, the mean absolute error was 0.18 eV (41% of the mean size) in rev-vdW-DF2, 0.15 (34%) in r²SCAN+rVV10, 0.18 (40%) in optB88-vdW and 0.07 (16%) in RPBE. So rev-vdW-DF2 met our pass mark (20% in the layers, and 0.2 eV and 50% in the falls). No measured case was of a large ligand, or on Mo or a compound.", "For 42 random fragments and faces, a search twice as long from another seed differed by 0.010 eV a copy on average over 216 counts (4% of their mean change with coverage), and 0.24 at worst, where no atom of the slab had moved by over 0.8 Å. Where one had, it was 0.037 eV a copy on average over 69 counts (11% of their mean change with coverage), and 0.23 at worst.", "In 54 random cases with no spin in the narrower cells, VASP's r²SCAN+rVV10 gave the changes in a copy's mean energy with coverage within 0.011 eV of this program's on average (2.4% of their mean size), and 0.05 eV at worst."], "search": "At each count the learned potential PET-MAD began 64 to 96 relaxations, of ordered and random arrangements and of changes to the lowest. Another learned potential also ranked the lowest, with short anneals. DFT relaxed up to 4 of each count, and a lower one may exist.", "reaction": "½ I2(g) → I*", "how_to_read": "A further copy's energy is the mean for those added since the row before. Structures have z from the clean slab's highest atom. Only the last listed copy vibrates, with everything else still, and it needn't be a typical one.", "clean_face_in_rev-vdW-DF2": {"sides_Å": [[12.19, 0.0], [-6.09, 10.55]], "repeats_of_its_smallest_cell": 19, "work_function_eV": 5.95, "highest_atoms_Å": "Pt -1.60 6.85 -2.30; Pt -1.92 9.63 -2.30; Pt 1.61 0.18 -2.30; Pt 1.29 2.96 -2.30; Pt 0.96 5.74 -2.30; Pt 0.64 8.51 -2.30; Pt 3.85 1.85 -2.30; Pt 3.53 4.63 -2.30; Pt 3.21 7.40 -2.30; Pt 2.89 10.18 -2.30; Pt 6.42 0.74 -2.30; Pt 6.10 3.52 -2.30; Pt 5.78 6.29 -2.30; Pt 5.45 9.07 -2.30; Pt 8.66 2.40 -2.30; Pt 8.34 5.18 -2.30; Pt -4.17 7.96 -2.30; Pt 11.23 1.29 -2.30; Pt -1.28 4.07 -2.30; Pt -3.20 6.67 0.00; Pt -3.52 9.45 0.00; Pt 0.01 0.00 0.00; Pt -0.31 2.78 0.00; Pt -0.63 5.56 0.00; Pt -0.96 8.34 0.00; Pt 2.25 1.67 0.00; Pt 1.93 4.45 0.00; Pt 1.61 7.23 0.00; Pt 1.29 10.01 0.00; Pt 4.82 0.56 0.00; Pt 4.50 3.34 0.00; Pt 4.18 6.12 0.00; Pt 3.86 8.89 0.00; Pt 7.06 2.23 0.00; Pt 6.74 5.01 0.00; Pt 6.42 7.78 0.00; Pt 9.63 1.12 0.00; Pt 9.31 3.89 0.00"}, "layers": [{"copies": 1, "per_nm²": 0.8, "each_further_copy_eV": {"rev-vdW-DF2": -1.87, "r²SCAN+rVV10": -2.21, "optB88-vdW": -1.77, "RPBE": -1.18, "range": "1.03 eV, 59% of their mean size (0.44 eV without RPBE)", "signs": "agree"}, "in_rev-vdW-DF2": {"copies_by_their_bonds": {"I to 3 Pt": 1}, "bonds_to_the_slab_Å": {"I–Pt": "2.67 to 2.69"}, "mean_bader_charge_e": 0.18, "work_function_eV": 5.51, "largest_move_of_a_slab_atom_Å": 0.14, "the_last_copy's_wavenumbers_cm-1": "75 76 124", "structure_Å": "I 0.00 7.03 2.05"}}, {"copies": 2, "per_nm²": 1.6, "each_further_copy_eV": {"rev-vdW-DF2": -1.75, "r²SCAN+rVV10": -2.05, "optB88-vdW": -1.67, "RPBE": -1.07, "range": "0.98 eV, 60% of their mean size (0.38 eV without RPBE)", "signs": "agree"}, "mean_of_all_copies_eV": {"rev-vdW-DF2": -1.81, "r²SCAN+rVV10": -2.13, "optB88-vdW": -1.72, "RPBE": -1.13}, "in_rev-vdW-DF2": {"copies_by_their_bonds": {"I to 3 Pt": 2}, "bonds_to_the_slab_Å": {"I–Pt": "2.69 to 2.71"}, "to_the_nearest_other_copy_Å": "4.88", "mean_bader_charge_e": 0.14, "work_function_eV": 5.19, "largest_move_of_a_slab_atom_Å": 0.15, "the_last_copy's_wavenumbers_cm-1": "70 73 121", "structure_Å": "I 0.01 7.01 2.09; I 3.20 0.37 2.09"}}, {"copies": 3, "per_nm²": 2.3, "each_further_copy_eV": {"rev-vdW-DF2": -1.66, "r²SCAN+rVV10": -1.95, "optB88-vdW": -1.58, "RPBE": -0.98, "range": "0.97 eV, 63% of their mean size (0.37 eV without RPBE)", "signs": "agree"}, "mean_of_all_copies_eV": {"rev-vdW-DF2": -1.76, "r²SCAN+rVV10": -2.07, "optB88-vdW": -1.67, "RPBE": -1.08}, "in_rev-vdW-DF2": {"copies_by_their_bonds": {"I to 3 Pt": 3}, "bonds_to_the_slab_Å": {"I–Pt": "2.69 to 2.73"}, "to_the_nearest_other_copy_Å": "4.90", "mean_bader_charge_e": 0.12, "work_function_eV": 4.95, "largest_move_of_a_slab_atom_Å": 0.14, "the_last_copy's_wavenumbers_cm-1": "63 70 118", "structure_Å": "I 0.03 7.01 2.12; I 3.20 0.39 2.11; I 7.34 6.45 2.11"}}, {"copies": 4, "per_nm²": 3.1, "each_further_copy_eV": {"rev-vdW-DF2": -1.54, "r²SCAN+rVV10": -1.79, "optB88-vdW": -1.49, "RPBE": -0.89, "range": "0.90 eV, 63% of their mean size (0.30 eV without RPBE)", "signs": "agree"}, "mean_of_all_copies_eV": {"rev-vdW-DF2": -1.7, "r²SCAN+rVV10": -2.0, "optB88-vdW": -1.63, "RPBE": -1.03}, "in_rev-vdW-DF2": {"copies_by_their_bonds": {"I to 3 Pt": 4}, "bonds_to_the_slab_Å": {"I–Pt": "2.70 to 2.75"}, "to_the_nearest_other_copy_Å": "4.87 to 4.88", "mean_bader_charge_e": 0.09, "work_function_eV": 4.77, "largest_move_of_a_slab_atom_Å": 0.12, "the_last_copy's_wavenumbers_cm-1": "58 62 116", "structure_Å": "I 2.85 3.13 2.14; I -0.33 9.76 2.16; I 7.72 3.69 2.15; I 4.81 7.59 2.16"}}, {"copies": 5, "per_nm²": 3.9, "each_further_copy_eV": {"rev-vdW-DF2": -1.36, "r²SCAN+rVV10": -1.58, "optB88-vdW": -1.31, "RPBE": -0.65, "range": "0.93 eV, 76% of their mean size (0.27 eV without RPBE)", "signs": "agree"}, "mean_of_all_copies_eV": {"rev-vdW-DF2": -1.63, "r²SCAN+rVV10": -1.92, "optB88-vdW": -1.56, "RPBE": -0.95}, "in_rev-vdW-DF2": {"copies_by_their_bonds": {"I to 3 Pt": 5}, "bonds_to_the_slab_Å": {"I–Pt": "2.71 to 2.79"}, "to_the_nearest_other_copy_Å": "4.28 to 4.87", "mean_bader_charge_e": 0.07, "work_function_eV": 4.7, "largest_move_of_a_slab_atom_Å": 0.13, "the_last_copy's_wavenumbers_cm-1": "60 66 113", "structure_Å": "I -1.27 4.09 2.24; I 2.59 5.92 2.16; I 4.46 10.33 2.15; I 3.23 0.35 2.18; I 7.34 6.46 2.15"}}, {"copies": 6, "per_nm²": 4.7, "each_further_copy_eV": {"rev-vdW-DF2": -1.23, "r²SCAN+rVV10": -1.4, "optB88-vdW": -1.2, "RPBE": -0.53, "range": "0.87 eV, 80% of their mean size (0.20 eV without RPBE)", "signs": "agree"}, "mean_of_all_copies_eV": {"rev-vdW-DF2": -1.57, "r²SCAN+rVV10": -1.83, "optB88-vdW": -1.5, "RPBE": -0.88}, "in_rev-vdW-DF2": {"copies_by_their_bonds": {"I to 3 Pt": 6}, "bonds_to_the_slab_Å": {"I–Pt": "2.72 to 2.82"}, "to_the_nearest_other_copy_Å": "4.30 to 4.32", "mean_bader_charge_e": 0.05, "work_function_eV": 4.68, "largest_move_of_a_slab_atom_Å": 0.1, "the_last_copy's_wavenumbers_cm-1": "38 50 106", "structure_Å": "I 10.29 2.55 2.16; I -1.55 6.86 2.26; I -5.14 9.27 2.16; I 6.42 0.70 2.26; I 2.86 3.11 2.16; I 3.16 7.42 2.26"}}, {"copies": 7, "per_nm²": 5.4, "each_further_copy_eV": {"rev-vdW-DF2": -1.24, "r²SCAN+rVV10": -1.47, "optB88-vdW": -1.26, "RPBE": -0.54, "range": "0.93 eV, 82% of their mean size (0.23 eV without RPBE)", "signs": "agree"}, "mean_of_all_copies_eV": {"rev-vdW-DF2": -1.52, "r²SCAN+rVV10": -1.78, "optB88-vdW": -1.47, "RPBE": -0.83}, "in_rev-vdW-DF2": {"copies_by_their_bonds": {"I to 3 Pt": 6, "I to 1 Pt": 1}, "bonds_to_the_slab_Å": {"I–Pt": "2.60 to 2.82"}, "to_the_nearest_other_copy_Å": "4.31 to 4.34", "mean_bader_charge_e": 0.04, "work_function_eV": 4.8, "largest_move_of_a_slab_atom_Å": 0.16, "the_last_copy_is_bonded": "I to 3 Pt", "the_last_copy's_wavenumbers_cm-1": "41 51 108", "structure_Å": "I 10.29 2.55 2.15; I 6.74 4.98 2.76; I -1.54 6.86 2.25; I -5.14 9.28 2.15; I 6.41 0.68 2.25; I 2.85 3.11 2.16; I 3.16 7.43 2.25"}}, {"copies": 8, "per_nm²": 6.2, "each_further_copy_eV": {"rev-vdW-DF2": -0.73, "r²SCAN+rVV10": -0.85, "optB88-vdW": -0.72, "RPBE": 0.06, "range": "0.91 eV, 154% of their mean size (0.13 eV without RPBE)", "signs": "differ, but only by RPBE's"}, "mean_of_all_copies_eV": {"rev-vdW-DF2": -1.42, "r²SCAN+rVV10": -1.66, "optB88-vdW": -1.38, "RPBE": -0.72}, "in_rev-vdW-DF2": {"copies_by_their_bonds": {"I to 3 Pt": 5, "I to 1 Pt": 2, "I to 2 Pt": 1}, "bonds_to_the_slab_Å": {"I–Pt": "2.63 to 2.85"}, "to_the_nearest_other_copy_Å": "3.54 to 4.21", "mean_bader_charge_e": 0.03, "work_function_eV": 4.89, "largest_move_of_a_slab_atom_Å": 0.14, "the_last_copy_is_bonded": "I to 1 Pt", "the_last_copy's_wavenumbers_cm-1": "52 67 110", "structure_Å": "I -1.49 6.91 2.25; I 2.55 9.56 2.37; I 10.29 2.71 2.16; I 5.59 1.93 2.12; I 2.61 5.77 2.16; I -5.24 9.16 2.14; I 6.87 5.23 2.76; I 2.05 1.88 2.77"}}, {"copies": 9, "per_nm²": 7.0, "each_further_copy_eV": {"rev-vdW-DF2": -0.88, "r²SCAN+rVV10": -1.03, "optB88-vdW": -0.9, "RPBE": -0.09, "range": "0.94 eV, 130% of their mean size (0.15 eV without RPBE)", "signs": "agree"}, "mean_of_all_copies_eV": {"rev-vdW-DF2": -1.36, "r²SCAN+rVV10": -1.59, "optB88-vdW": -1.32, "RPBE": -0.65}, "in_rev-vdW-DF2": {"copies_by_their_bonds": {"I to 3 Pt": 5, "I to 1 Pt": 4}, "bonds_to_the_slab_Å": {"I–Pt": "2.63 to 2.79"}, "to_the_nearest_other_copy_Å": "3.49 to 4.12", "mean_bader_charge_e": 0.03, "work_function_eV": 5.02, "largest_move_of_a_slab_atom_Å": 0.13, "the_last_copy_is_bonded": "I to 3 Pt", "the_last_copy's_wavenumbers_cm-1": "57 84 131", "structure_Å": "I 3.97 8.58 2.74; I -2.70 4.13 2.74; I -0.06 7.23 2.13; I 5.34 4.74 2.13; I 4.49 0.58 2.74; I -4.17 7.96 2.21; I 8.02 0.92 2.06; I 1.92 4.44 2.81; I 0.48 1.33 2.13"}}], "denser_layers": "With 10 copies DFT's relaxations left no such layer: two copies came within bonding distance (6 starts). So the last row is where the search ended, and a real layer may saturate before or after it.", "whether_the_methods_agree_on_further_copies": {"margin_eV": 0.05, "on_each_member's_sign": {"agree": 8, "disagree": 1}, "on_each_pair's_order": {"agree": 34, "disagree": 0, "too_close_to_tell": 2}}, "run_times": ["a search for a fragment's layers with the learned potential PET-MAD (87 atoms): 1,621 s on 16 vCPUs (AMD EPYC).", "anneals by molecular dynamics, and relaxations with a learned potential, and not DFT, 10 runs (77 to 86 atoms): 23 to 127 s each on one shared H100.", "relaxations with a learned potential, and not DFT, 10 runs (77 to 86 atoms): 1 s each on one shared H100.", "rev-vdW-DF2 relaxation of a slab in our DFT code, 40 runs (76 to 86 atoms): 61 to 512 s each on 16 vCPUs (AMD EPYC, Intel Xeon).", "rev-vdW-DF2 single point on a slab in our DFT code, with a search for lower electronic states, 11 runs (76 to 85 atoms): 46 to 802 s each on 16 vCPUs (AMD EPYC, Intel Xeon).", "r²SCAN+rVV10 single point on a slab in our DFT code, with a search for lower electronic states, 10 runs (76 to 85 atoms): 207 to 649 s each on 16 vCPUs (AMD EPYC, Intel Xeon).", "optB88-vdW single point on a slab in our DFT code, with a search for lower electronic states, 10 runs (76 to 85 atoms): 60 to 218 s each on 16 vCPUs (AMD EPYC, Intel Xeon).", "RPBE single point on a slab in our DFT code, with a search for lower electronic states, 10 runs (76 to 85 atoms): 50 to 93 s each on 16 vCPUs (AMD EPYC, Intel Xeon).", "rev-vdW-DF2 force constants of an adsorbate by finite differences in our DFT code, 9 runs (77 to 85 atoms): 144 to 822 s each on 16 vCPUs (AMD EPYC, Intel Xeon)."]}